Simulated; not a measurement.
{"formula": "Sr2NiIrO6", "space_group": "P1", "property": "magnetic ordering temperature, exchange couplings and magnons", "method": {"name": "r²SCAN+U (U = 2.4 eV on Ni) fit to collinear orders' energies, with a classical Monte Carlo", "program": "The DFT code and UppASD 6.0.2", "known_error": "On oxides and fluorides with a U it was mostly too low, and came within a quarter of the measured ordering temperature for 7 of 9 in our first test but only 1 of 11 in a second, where it gave 0.1 to 2 times the measured one, and it was far too high for a ferromagnetic iodide."}, "notes": ["The couplings are from the energies of collinear orders, with the relaxed crystal held. 24 runs were made, in cells of up to 40 atoms. The k-meshes have 45 to 90 points.", "The Curie–Weiss temperature is much rougher than an ordering temperature, and can have the wrong sign where couplings compete.", "With a U the couplings and magnons may still be too strong. Classical spins order too low, which can hide that in the temperature.", "The values leave out spin–orbit coupling.", "The remaining notes are on the crystal's structure and ground state.", "The crystal's structure is within 0.1 Å of space group C2/m.", "With spin–orbit coupling a gap in r²SCAN+U is usually too narrow, so it needn't be nearer the real one than the gap without.", "The magnetic orders were compared without spin–orbit coupling, which is strong on Ir, and can change which is lowest.", "r²SCAN+U can choose the wrong magnetic order, or give one to a crystal that really has none."], "caution": "Some of these results are doubtful; see the notes after them.", "values": {"neel_temperature_K": null}, "structure": {"cell": {"a": 5.537, "b": 5.543, "c": 5.554, "alpha": 60.86, "beta": 60.31, "gamma": 60.15}, "sites": [["Sr", "1a", 0, 0, 0], ["Sr", "1a", 0.4992, 0.506, 0.4954], ["Ni", "1a", 0.7492, 0.7511, 0.7495], ["Ir", "1a", 0.2497, 0.2521, 0.2484], ["O", "1a", 0.0096, 0.4417, 0.5451], ["O", "1a", 0.0411, 0.9766, 0.4595], ["O", "1a", 0.464, 0.5241, 0.0306], ["O", "1a", 0.4888, 0.0704, 0.9456], ["O", "1a", 0.5244, 0.9859, 0.4587], ["O", "1a", 0.9676, 0.5239, 0.0448]], "relaxed_in": "r²SCAN+U (U = 2.4 eV on Ni)", "starting_structure": "a calculated one from the Materials Project"}, "ground_state": {"method": "r²SCAN+U", "program": "dft", "energy_above_hull_meV_per_atom": 0, "magnetic_order": "antiferromagnetic"}, "notes_on_the_results": {"notes": ["The fit is too poor for any of the figures below to be given as a value. Such a misfit comes from couplings of more than two spins, from orbitals that are filled differently in different orders, or from longer couplings than could be fitted.", "They are fitted to E = −Σ J e·e over pairs of unit vectors, so a positive J favours parallel spins. There are 7 couplings, out to 5.5 Å, which take in those of longer bonds. Of the couplings, 6 are too small to tell from none, and taken as none. The fit misses the energies by 11 meV per spin, where those energies span 56 meV per spin. The spins are Ni 2.0 and Ir 3.0 μB, by the orders' net moments.", "The chief couplings in meV, each with the first atom's number of such neighbours: Ni–Ir +10.1 (1 at 3.94 Å).", "All of one atom's couplings add up to: Ni +10.1, Ir +10.1 meV.", "In the model this order is stable against every small turn, so no spiral, canting or other order lies lower.", "In a classical Monte Carlo (UppASD) it is disordered even at a twenty-fifth of the 39 K of mean field, so no ordering temperature or magnons are given. Its couplings of over a twentieth of the strongest join the spins only into small groups. The Curie–Weiss temperature is +36 K.", "With the same couplings, quantum spins that all had one S would have mean-field and Curie–Weiss temperatures (S + 1)/S times as large as these classical ones. But the model's moments differ in size, and if the real spins do too, no such factor holds.", "The remaining notes are on the crystal's structure and ground state.", "The crystal's relaxation began in space group I4/m with 10 atoms in the primitive cell, and didn't keep that symmetry.", "The crystal has moments on Ir, which has no U, and in our tests on such compounds the gap in r²SCAN+U was typically a third of HSE06's."]}, "run_times": {"this_property": ["r²SCAN+U single point, 24 runs (spin-polarised): from 45 s (20 atoms, 90 k-points) to 4.1 min (40 atoms, 48 k-points) on 16 vCPUs, summing to 46 min.", "UppASD, classical Heisenberg Monte Carlo temperature scan with the model's ground state and spin waves (4 spins and 2 couplings per cell, supercells of some thousands of spins): 5 s on 16 vCPUs (Intel Xeon).", "Together these used 12 vCPU-hours."]}}